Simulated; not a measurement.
{"material": "amorphous Si₇₈Zr₂₂ oxynitride with 51% N", "family": "silicate glasses and oxynitrides", "design": {"base": "Si", "second": "Zr", "second_percent": 22, "third": null, "third_percent": 0, "fourth": null, "fourth_percent": 0, "nitrogen": 51}, "nominal_atomic_percent": {"N": 31.34, "O": 30.11, "Si": 30.07, "Zr": 8.48}, "method": "One cell of this glass, which learned potentials quenched from the melt and DFT then relaxed. One cell's values scatter about the glass's. Springs kept the hot anions from pairing. So fast a quench leaves more disorder than a real glass has, and the composition may really crystallise or unmix. VASP then calculated the cells in r²SCAN+rVV10 at one k-point, without spin. A cell counts as relaxed if no force is over 0.15 eV/Å. A learned potential proposes how the ions follow a strain or a field, and directions in which it slides are pinned. That can leave one cell's modulus a fifth too high. The moduli are Voigt's averages, an upper bound. Neighbours are counted within 1.32 times the cation's usual distance to its three nearest anions, and their means are over the cations. The mean bond length averages each kind of bond's median. The formation energy is from the elements' crystals and molecules, whose runs had their own cutoff and k-meshes, with no correction. The electrons' responses are plain r²SCAN's. The spectrum is of independent electrons on a finer mesh, with the empty bands raised by HSE06's shift. Tauc's line is fitted where α is 30,000 to 200,000 per cm, and no gap is given where it ends well below the cells' lowest transitions. The index is at 633 nm, from ε∞ in a finite field, with that spectrum's dispersion.", "check_against_measurements": {"summary": "Against measurements on dense films and bulk glasses of oxides and oxynitrides, this method's mean error, and its root-mean-square error in a change, were: density 1% low and 5% (45 cases); Young's modulus 18% low and 21% (29 cases); index 1% high and 3% (34 cases); dielectric constant κ 3% low and 37% (76 cases); Tauc gap 13% low and 23% (31 cases, and 1 with no value). Over amorphous materials of all sorts, they were 1% high and 2% for 50 bond lengths, and 1% high and 13% for 53 coordination numbers. No formation energy or thermal conductivity was compared.", "properties": {"density": {"bar": "met", "least_change_taken_as_resolved": "12%"}, "Young's modulus": {"bar": "missed, with an error in a change of 21% (23% among films), against a bar of 11% and 64% for predicting no change", "least_change_taken_as_resolved": "26%"}, "refractive index": {"bar": "missed, with an error in a change of 4.1% among films, against a bar of 3.5% and 19% for predicting no change", "least_change_taken_as_resolved": "7%"}, "dielectric constant κ": {"bar": "missed, with an error in a change of 37% (45% among films), against a bar of 15% and 90% for predicting no change", "least_change_taken_as_resolved": "45%"}, "Tauc gap": {"bar": "missed, with an error in a change of 23%, against a bar of 9% and 39% for predicting no change", "least_change_taken_as_resolved": "26%"}, "mean bond length": {"bar": "missed, with an error in a change of 2.7% among films, against a bar of 2% and 22% for predicting no change", "least_change_taken_as_resolved": "4%"}, "mean coordination number": {"bar": "missed, with an error in a change of 13% (15% among films), against a bar of 10% and 69% for predicting no change", "least_change_taken_as_resolved": "17%"}}}, "atoms_in_the_cell": {"N": 30, "O": 29, "Si": 29, "Zr": 8}, "density_g_per_cm3": 3.359, "youngs_modulus_gpa": 152.184, "mean_coordination": 4.351, "mean_bond_length_angstrom": 1.818, "formation_energy_ev_per_atom": -2.043, "static_dielectric_constant": 9.212, "refractive_index": 1.95, "tauc_gap_ev": 4.034, "bulk_modulus_gpa": 101.808, "shear_modulus_gpa": 60.832, "electronic_dielectric_constant": 3.678, "hse06_gap_between_levels_at_gamma_ev": 4.274, "failures": [], "structure_from_the_learned_potential": {"cubic_cell_side_angstrom": 10.643, "positions_angstrom": {"N": [[5.746, 9.824, 6.578], [10.191, 5.893, 2.838], [2.732, 7.387, 5.578], [0.022, 0.875, 3.265], [8.004, 8.78, 7.986], [8.362, 4.586, 0.852], [8.503, 3.933, 5.307], [8.0, 10.62, 2.462], [10.068, 1.957, 5.982], [6.946, 2.343, 2.089], [5.569, 0.306, 3.754], [4.103, 1.996, 2.109], [7.481, 9.046, 4.734], [10.466, 5.644, 10.607], [7.823, 2.312, 7.552], [0.009, 6.442, 7.012], [3.353, 5.259, 3.759], [5.095, 2.057, 7.415], [7.913, 6.485, 5.317], [6.336, 0.199, 9.039], [1.551, 7.758, 2.008], [7.447, 1.269, 4.988], [0.067, 7.511, 4.684], [5.252, 7.234, 5.232], [3.178, 10.206, 7.451], [7.075, 2.599, 9.957], [9.667, 8.813, 2.524], [0.554, 0.259, 8.534], [2.484, 2.256, 7.71], [5.184, 8.2, 8.68]], "O": [[5.337, 10.497, 1.134], [8.398, 4.77, 8.772], [3.427, 2.823, 10.076], [1.378, 0.396, 5.828], [7.85, 9.378, 0.043], [4.015, 4.466, 7.952], [2.989, 4.236, 1.514], [1.837, 2.835, 3.735], [9.968, 0.28, 0.58], [7.062, 7.631, 2.84], [6.109, 4.483, 6.499], [3.583, 8.375, 0.439], [1.213, 4.589, 5.452], [4.143, 7.439, 2.891], [0.827, 8.75, 6.977], [8.129, 6.981, 10.004], [3.941, 6.096, 10.416], [10.385, 3.408, 2.138], [1.599, 9.907, 0.243], [9.877, 2.71, 9.312], [9.698, 10.017, 5.393], [1.505, 4.359, 8.744], [2.634, 7.43, 8.659], [1.592, 1.969, 1.21], [10.199, 8.674, 9.703], [6.271, 4.704, 3.954], [5.691, 4.416, 1.081], [3.102, 10.099, 2.442], [3.796, 3.414, 5.445]], "Si": [[8.796, 5.552, 10.156], [1.123, 7.422, 5.995], [3.676, 1.128, 7.507], [6.743, 7.466, 4.498], [3.837, 6.812, 4.382], [0.119, 7.518, 2.936], [8.411, 2.353, 5.917], [0.804, 2.286, 2.6], [3.032, 2.694, 1.008], [1.476, 10.202, 7.253], [0.253, 10.156, 10.054], [9.955, 4.861, 1.515], [9.742, 10.512, 2.177], [2.91, 3.56, 8.725], [8.546, 8.47, 9.577], [3.963, 7.547, 9.683], [6.374, 9.39, 8.145], [2.425, 9.087, 1.364], [6.461, 1.723, 8.405], [4.765, 3.664, 6.749], [2.476, 4.06, 4.622], [7.144, 4.916, 5.299], [8.02, 8.954, 3.022], [6.452, 10.424, 5.178], [8.388, 3.156, 8.922], [7.055, 1.206, 3.299], [7.035, 3.529, 0.874], [10.597, 0.648, 5.034], [4.469, 0.361, 2.42]], "Zr": [[4.924, 3.821, 2.779], [0.893, 6.287, 8.863], [3.115, 6.313, 1.639], [10.026, 5.384, 4.966], [9.08, 8.306, 6.188], [6.992, 0.483, 0.396], [0.407, 2.206, 7.795], [4.22, 8.347, 6.808]]}}, "structure_relaxed_by_dft": {"cubic_cell_side_angstrom": 10.628, "positions_angstrom": {"N": [[5.728, 9.803, 6.572], [10.213, 5.866, 2.85], [2.728, 7.355, 5.602], [0.029, 0.856, 3.238], [8.016, 8.8, 7.965], [8.336, 4.593, 0.86], [8.506, 3.917, 5.304], [7.985, 10.592, 2.458], [10.07, 1.935, 5.961], [6.952, 2.327, 2.069], [5.552, 0.312, 3.75], [4.096, 2.002, 2.102], [7.456, 9.029, 4.72], [10.434, 5.653, 10.61], [7.843, 2.296, 7.55], [0.004, 6.42, 7.009], [3.33, 5.233, 3.761], [5.085, 2.061, 7.416], [7.902, 6.47, 5.301], [6.325, 0.203, 9.035], [1.535, 7.763, 1.986], [7.429, 1.268, 4.986], [0.07, 7.49, 4.684], [5.234, 7.221, 5.237], [3.16, 10.206, 7.473], [7.059, 2.612, 9.941], [9.638, 8.781, 2.519], [0.528, 0.276, 8.5], [2.461, 2.28, 7.739], [5.199, 8.179, 8.677]], "O": [[5.323, 10.476, 1.133], [8.377, 4.777, 8.755], [3.462, 2.84, 10.061], [1.401, 0.359, 5.779], [7.876, 9.392, 0.038], [4.009, 4.481, 7.91], [2.936, 4.232, 1.511], [1.826, 2.814, 3.717], [9.986, 0.267, 0.57], [7.037, 7.601, 2.83], [6.11, 4.459, 6.471], [3.593, 8.346, 0.449], [1.218, 4.527, 5.49], [4.113, 7.413, 2.905], [0.827, 8.732, 6.986], [8.118, 6.99, 9.968], [3.907, 6.066, 10.391], [10.35, 3.383, 2.121], [1.651, 9.898, 0.178], [9.887, 2.751, 9.32], [9.682, 10.002, 5.352], [1.539, 4.449, 8.799], [2.653, 7.445, 8.644], [1.589, 1.96, 1.176], [10.218, 8.65, 9.677], [6.272, 4.696, 3.935], [5.658, 4.405, 1.091], [3.08, 10.094, 2.437], [3.792, 3.364, 5.429]], "Si": [[8.772, 5.556, 10.145], [1.113, 7.402, 6.006], [3.655, 1.145, 7.541], [6.718, 7.444, 4.495], [3.824, 6.779, 4.401], [0.119, 7.503, 2.934], [8.415, 2.336, 5.907], [0.797, 2.267, 2.573], [3.027, 2.694, 0.995], [1.471, 10.194, 7.234], [0.278, 10.149, 10.015], [9.938, 4.856, 1.517], [9.725, 10.476, 2.16], [2.91, 3.607, 8.732], [8.554, 8.474, 9.553], [3.981, 7.528, 9.677], [6.374, 9.384, 8.132], [2.426, 9.08, 1.346], [6.463, 1.724, 8.394], [4.764, 3.649, 6.732], [2.468, 4.021, 4.623], [7.151, 4.904, 5.283], [7.994, 8.928, 3.01], [6.429, 10.408, 5.175], [8.381, 3.162, 8.92], [7.046, 1.206, 3.294], [7.017, 3.53, 0.877], [10.598, 0.639, 5.004], [4.452, 0.368, 2.417]], "Zr": [[4.892, 3.832, 2.792], [0.882, 6.352, 8.889], [3.086, 6.299, 1.638], [10.035, 5.348, 4.976], [9.054, 8.307, 6.155], [6.976, 0.489, 0.402], [0.385, 2.23, 7.781], [4.2, 8.338, 6.826]]}}, "run_times": ["melt and quench on the learned potential PET-MAD-S 1.6 (with VASP's single points, to correct its pressure), 6 runs (96 to 101 atoms): 3,036 to 6,690 s each on 4 vCPUs (AMD EPYC, Intel Xeon).", "r²SCAN+rVV10 relaxation in VASP, 6 runs (96 to 101 atoms): 175 to 497 s each on 16 vCPUs (AMD EPYC, Intel Xeon).", "r²SCAN response to a field in VASP, 4 runs (96 to 101 atoms): 1,186 to 2,096 s each on 16 vCPUs (AMD EPYC).", "r²SCAN+rVV10 force constants in VASP, 4 runs (96 to 101 atoms): 470 to 788 s each on 16 vCPUs (AMD EPYC).", "r²SCAN+rVV10 elastic constants in VASP, 6 runs (96 to 101 atoms): 699 to 1,052 s each on 16 vCPUs (AMD EPYC).", "HSE06 levels in VASP, 4 runs (96 to 101 atoms): 179 to 304 s each on 16 vCPUs (AMD EPYC).", "r²SCAN optical spectrum in VASP, 4 runs (96 to 101 atoms): 565 to 608 s each on 16 vCPUs (AMD EPYC, Intel Xeon)."]}